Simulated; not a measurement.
{"formula": "Sr5N2Se2", "space_group": "C2/m", "property": "spin–orbit splittings at the band edges", "method": {"name": "r²SCAN with spin–orbit coupling", "program": "dft", "known_error": "In our tests on 11 semiconductors with no atom heavier than tellurium, r²SCAN's split-off energies were typically 5% under the measured ones (in Carrier and Wei, arXiv:cond-mat/0403409), while its gaps are usually too narrow, and its spin splittings have had only one test against measurement (Sakano et al., arXiv:1205.3005)."}, "notes": ["The bands, and so the gap, were made self-consistent with spin–orbit coupling, with no atom moved.", "The crystal has an inversion, which with time reversal keeps every level twofold, so no band's spins are split.", "Coordinates of k are in the reciprocal axes of the conventional cell."], "caution": "The crystal's structure or ground state is in some doubt; see the notes after the results.", "values": {"r²SCAN_gap_without_the_coupling_eV": 1.06, "r²SCAN_gap_with_the_coupling_eV": 1.06, "valence_top_at": "zone-boundary point k = (0, 0, 0.5)", "conduction_bottom_at": "Γ", "valence_spin_splitting_meV": 0, "valence_spin_splitting_coefficient_α_eV_Å": 0, "conduction_spin_splitting_meV": 0, "conduction_spin_splitting_coefficient_α_eV_Å": 0}, "structure": {"cell": {"a": 14.124, "b": 5.053, "c": 8.008, "beta": 124.79}, "sites": [["Sr", "2a", 0, 0, 0], ["Sr", "4i", 0.1185, 0, 0.7313], ["Sr", "4i", 0.3494, 0, 0.6105], ["N", "4i", 0.1138, 0, 0.4171], ["Se", "4i", 0.3782, 0, 0.0389]], "relaxed_in": "r²SCAN+rVV10", "starting_structure": "a calculated one from the Alexandria database"}, "ground_state": {"method": "r²SCAN+rVV10", "program": "dft", "energy_above_hull_meV_per_atom": 67, "magnetic_order": "none"}, "notes_on_the_results": {"notes": ["Without the coupling, neither edge is a threefold level that lies clear of the other bands, so no split-off energy is given.", "The remaining notes are on the crystal's structure and ground state.", "At its size, the gap in r²SCAN+rVV10 is typically 20 to 40% too narrow, by our tests, and can be under half the real one."]}, "run_times": {"this_property": ["r²SCAN single point, 2 runs (9 atoms): 7 s (45 k-points) and 19 s (192 k-points) on 4 vCPUs (AMD EPYC).", "r²SCAN single point with band energies, 3 runs (9 atoms, 45 k-points): from 10 s (bands at 10 k-points) to 18 s (bands at 90 k-points) on 4 vCPUs (AMD EPYC), summing to 39 s.", "r²SCAN+SOC single point with band energies (9 atoms, 45 k-points, with a search for the band edges over many further k-points): 11 s on 16 vCPUs (AMD EPYC).", "Together these used 7.3 vCPU-minutes."]}}